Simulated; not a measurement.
{"formula": "Bi2I4O13", "space_group": "P2_12_12_1", "property": "relaxed structure and ground state", "method": {"name": "PBE", "program": "dft", "in_general": "The crystal is relaxed with density functional theory in a plane-wave PAW code, using PBE, a GGA functional, with spin. DFT starts from a learned potential's guess (PET-MAD or PET-OMat) where that lies near the starting structure, and from the starting structure too where the guess goes far. A few collinear magnetic orders are tried wherever a moment survives, and the relaxation keeps the starting symmetry unless such an order lowers it. All this is at 0 K, for perfectly ordered crystals, without zero-point energy, spin–orbit coupling, a Hubbard U or long-range dispersion forces.", "caveats": ["Spin–orbit coupling, which is left out, may narrow this gap. In our tests on 266 insulators with bismuth, pooled over methods from PBE and r²SCAN to hybrids and G₀W₀, it took 0.45 eV off the gap in the median, and up to 1.7."]}, "values": {"volume_Å3_per_atom": 16.84, "density_g_per_cm3": 5.88, "formation_energy_eV_per_atom": -0.568, "band_gap_eV": 3.18, "least_direct_gap_eV": 3.18, "magnetic_order": "none"}, "structure": {"cell": {"a": 5.926, "b": 12.528, "c": 17.234}, "sites": [["Bi", "4a", 0.203, 0.1505, 0.1726], ["Bi", "4a", 0.2326, 0.5152, 0.2037], ["I", "4a", 0.0542, 0.1384, 0.9697], ["I", "4a", 0.109, 0.5502, 0.9249], ["I", "4a", 0.1772, 0.8308, 0.2401], ["I", "4a", 0.2433, 0.832, 0.9059], ["O", "4a", 0.0217, 0.0716, 0.3947], ["O", "4a", 0.0505, 0.5065, 0.5591], ["O", "4a", 0.0447, 0.63, 0.4261], ["O", "4a", 0.0562, 0.1722, 0.5584], ["O", "4a", 0.0682, 0.5352, 0.8185], ["O", "4a", 0.1043, 0.9495, 0.5516], ["O", "4a", 0.0903, 0.3327, 0.2002], ["O", "4a", 0.0943, 0.8478, 0.8119], ["O", "4a", 0.1026, 0.2924, 0.3859], ["O", "4a", 0.0798, 0.9849, 0.2232], ["O", "4a", 0.1176, 0.1478, 0.8172], ["O", "4a", 0.1331, 0.6694, 0.2648], ["O", "4a", 0.1856, 0.721, 0.5593]], "relaxed_in": "PBE", "starting_structure": "a measured one from the Crystallography Open Database", "before_relaxation": {"space_group": "P2_12_12_1", "cell": {"a": 5.683, "b": 12.394, "c": 16.849}, "sites": [["Bi", "4a", 0.216, 0.1559, 0.175], ["Bi", "4a", 0.2277, 0.5123, 0.2027], ["I", "4a", 0.0604, 0.1405, 0.97], ["I", "4a", 0.1202, 0.547, 0.9276], ["I", "4a", 0.1887, 0.8279, 0.2353], ["I", "4a", 0.236, 0.8325, 0.9115], ["O", "4a", 0.0286, 0.0683, 0.3987], ["O", "4a", 0.0369, 0.5066, 0.5579], ["O", "4a", 0.0416, 0.632, 0.4238], ["O", "4a", 0.0634, 0.1642, 0.5576], ["O", "4a", 0.0818, 0.537, 0.8196], ["O", "4a", 0.0861, 0.9418, 0.5498], ["O", "4a", 0.0867, 0.3312, 0.2025], ["O", "4a", 0.0867, 0.8439, 0.8164], ["O", "4a", 0.0963, 0.2881, 0.3918], ["O", "4a", 0.0968, 0.9816, 0.2249], ["O", "4a", 0.1012, 0.1552, 0.8149], ["O", "4a", 0.1296, 0.6646, 0.2623], ["O", "4a", 0.1964, 0.7158, 0.5593]]}}, "measured": ["Measured at 163 K: a = 5.683 Å, b = 12.394 Å and c = 16.849 Å (Cao et al., Inorganic Chemistry, 2011; COD 4327180). The relaxed volume is 7.8% larger. In the measured cell, the relaxed fractional coordinates put every atom within 0.15 Å of its measured place."], "notes_on_the_results": {"notes": ["Relaxed Bi₂I₄O₁₃: space group P2_12_12_1, 76 atoms in the primitive cell, 16.84 Å³ per atom, 5.88 g/cm³", "Neighbours: Bi1 has 7 O at 2.26 to 2.69 Å [1 more O at 3.18 Å]. Bi2 has 7 O (5 at 2.27 to 2.44 and 2 at 2.76 to 2.82 Å) [1 more O at 3.08 Å]. I1, I2 and I4 have 3 O at 1.83 to 1.89 Å [IO₃ trigonal pyramid]. I3 has 4 O at 1.82 to 2.08 Å. O1, O3 and O5 have 1 I at 1.85 to 1.89 Å and 1 Bi at 2.26 to 2.39 Å (I–O–Bi 120 to 141°). O2, O6 and O13 have 1 I at 1.83 Å and 1 Bi at 2.62 to 2.82 Å (I–O–Bi 116 to 138°). O4, O9 and O11 have 1 I at 1.82 to 1.84 Å. O7, O10 and O12 have 1 I at 1.89 to 2.08 Å and 2 Bi at 2.27 to 2.44 Å. O8 has 1 I at 1.86 Å and 2 Bi at 2.68 and 2.76 Å. The shortest Bi–Bi distance is 3.75 Å.", "Formation energy: −0.568 eV per atom, from rhombohedral Bi (space group R-3m), solid I₂ (space group Cmce) and O₂ molecules.", "Magnetism: no moments survive from a start with parallel spins.", "Band gap (PBE): 3.18 eV, direct, at Γ. Spin–orbit coupling, which is left out, may narrow this gap. In our tests on 266 insulators with bismuth, pooled over methods from PBE and r²SCAN to hybrids and G₀W₀, it took 0.45 eV off the gap in the median, and up to 1.7."]}, "run_times": {"this_calculation": ["The learned potential PET-MAD, first guess at the structure, which DFT may not use (76 atoms): 23 s on 4 vCPUs (AMD EPYC).", "PBE single point (76 atoms, 8 k-points, spin-polarised): 34 s on 16 vCPUs (AMD EPYC).", "PBE relaxation, 2 runs (76 atoms): 89 s (40 k-points, 2 steps) and 97 s (8 k-points, 12 steps) on 16 vCPUs (Intel Xeon).", "PBE single point with band energies, 5 runs (76 atoms, 8 k-points): from 24 s (bands at 6 k-points) to 1.8 min (bands at 26 k-points) on 16 vCPUs (AMD EPYC), summing to 4.1 min.", "Together these used 2.1 vCPU-hours."]}}